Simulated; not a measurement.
{"material": "amorphous SiO₂/largely crystalline HfO₂ with an oxide layer of Dy, at 10.9×10¹⁴ cations/cm²", "family": "thinner and thicker dipole layers between amorphous silica and largely crystalline hafnia", "design": {"dopant": "Dy", "codopant": null, "share": 50, "cations": 12}, "added_cations_1e14_per_cm2": {"Dy": 10.88}, "method": "Learned potentials made this structure. NEP89 quenched the two films, and PET-MAD relaxed them, and then, with every mass set to 25 u, melted the middle of the stack at 5000 K, held it at 3200 K for 4.5 ps, cooled it to 1400 K in 9 ps and then to 100 K, and relaxed it. r²SCAN in our DFT code at 500 eV (PAW, Γ point, dipole correction) then relaxed it for up to 12 steps, towards 0.12 eV/Å. Atoms tagged 0 stayed where the potentials put them, and those tagged 2 moved as one body. The undoped stacks' and crystalline oxides' values were calculated beforehand in our DFT code, with the same PAW files. A threshold shift is the vacuum step of a blank, which is the same stack with a layer of HfO₂, less this stack's. The learned potential is poor for open 4f shells, so it melted Y in place of Dy, and only the DFT relaxation tells the two apart. There Dy is trivalent, with its 4f electrons held in the core, so their levels are left out of the gap. The blank's layer has as many cations as this one. What HSE06 adds to the blank is taken from a blank with eight. No cell was tested for whether bonds still join the silica to the hafnia.", "check_against_measurements": "At this dose the method failed its check. With La, Al and Y, mean shifts from the blank were 0.37 V off, where predicting no shift gives 0.29, though the three came out in the measured order. From the stack with no layer, which wasn't the check's zero, they were 0.20 V off. The measured values were interpolated or scaled from other doses, and the other elements and quantities are unchecked at this one. Measured with Dy alone, in other stacks: about −0.25 V from a 1 nm cap, of which an unknown share reached the interface (Van Elshocht et al., Journal of Vacuum Science and Technology B 27, 209, 2009).", "limits": "There is no silicon channel, gate metal or fixed charge, and the layer was put at the interface by hand. The potentials have no explicit long-range electrostatics. PET-MAD's energies favour large dipoles more than r²SCAN's do, so it probably exaggerates differences between layers. The slab's free faces can set its gap. The melt's height is fixed by an assumed volume for each oxide, which the added thickness mostly repeats.", "note": "This is one small glass. Its step scatters from glass to glass by 0.6 to 1.2 V, depending on the layer, so only the mean of many is a prediction. A state's shares are as our DFT code divides it among the atoms, and another division would give other shares.", "caution": "Some of these results are doubtful; see the notes after them.", "zero_of_the_shifts": "The blank only adds HfO₂ to HfO₂, which should shift nothing, yet its vacuum step lies 0.41 ± 0.05 V from that of the stack with no layer, for an unknown cause. So the zero of these shifts is unsure by about that much, and those from the blank were mostly more negative than the measured ones.", "threshold_shift_of_all_cells_V": {"mean": -0.648, "standard_error": 0.07, "cells": 127, "mean_from_the_stack_with_no_layer": -0.243}, "r2SCAN": {"vacuum_step_hafnia_less_silica_eV": -1.131, "slab_gap_eV": 4.288, "highest_filled_state_shares": {"O": 0.95, "Si": 0.0, "Hf": 0.04, "Dy": 0.01}, "lowest_empty_state_shares": {"O": 0.58, "Si": 0.03, "Hf": 0.14, "Dy": 0.26}, "threshold_shift_V": -0.714, "largest_force_left_eV_per_angstrom": 0.116, "dopants": {"Dy": {"effective_coordination_number": 5.17, "oxygen_bond_angstrom": 2.262, "share_of_its_oxygens_on_Si": 0.42, "share_of_its_oxygens_on_Hf": 0.56}}, "Si_O_Si_bridges": 39, "oxygens_on_one_Si": 18, "O_O_bonds": 0}, "structure_from_the_learned_potentials": {"cell_angstrom": [10.5, 10.5, 31.0], "elements": "O O Si O O O O Si Si O O Si O O O Si O O Si Si Si O O Si O O O Si O O Si Si O O O O O Si Si O O O Si Si O O Si O O Si O O O O O O O O O Si O Si Si O O O O Si Si O O Si O Hf O Hf O Hf Hf O O Hf Hf O O O O Hf O O O O O O O Hf O Hf O Hf O Hf O O Hf O O Hf O O O Hf O Hf O O O O O Hf O O O Hf O O O O Hf Hf O Hf Hf Hf O O O Hf O O O O O Hf O O Dy O Dy O O O Dy O Dy Dy Dy Dy Dy O O O Dy O O O O Dy O O Dy Dy O O", "tags": "011101000101001110010010000011001100010010101110111010100001101011110111112211121121222211222112111112122111222222221111121112121221121222211222111111111111111111111111111111", "positions_angstrom": [[2.293, 9.936, 7.424], [4.048, 1.236, 13.026], [5.228, 7.575, 12.45], [2.706, 5.189, 11.144], [10.026, 10.475, 7.629], [8.917, 9.336, 13.692], [7.614, 9.796, 6.321], [3.198, 8.731, 6.83], [0.568, 2.601, 8.897], [0.241, 9.043, 12.031], [9.346, 1.275, 5.532], [5.005, 0.884, 16.197], [1.461, 1.271, 8.905], [9.196, 4.045, 5.664], [4.42, 6.611, 13.492], [6.593, 6.354, 10.038], [8.345, 5.32, 12.967], [6.15, 9.936, 8.476], [1.002, 10.329, 8.324], [7.327, 4.311, 12.205], [3.392, 6.002, 7.706], [3.493, 7.612, 7.983], [6.113, 4.136, 13.301], [0.441, 7.893, 6.03], [5.853, 1.203, 6.514], [0.282, 7.858, 7.671], [1.754, 5.787, 7.773], [6.083, 5.442, 6.972], [7.949, 7.147, 10.39], [5.228, 0.226, 10.822], [0.398, 6.431, 8.482], [9.341, 2.633, 6.453], [6.683, 4.893, 10.806], [3.796, 2.945, 10.624], [2.081, 8.043, 5.758], [0.166, 2.857, 7.355], [4.703, 9.292, 6.348], [3.001, 4.093, 9.905], [6.062, 10.117, 6.86], [10.09, 9.16, 5.448], [0.948, 8.663, 20.191], [6.029, 2.026, 8.975], [8.668, 3.567, 18.988], [9.2, 10.286, 6.224], [0.944, 9.355, 9.617], [1.477, 3.781, 9.456], [1.573, 9.14, 11.066], [9.614, 5.577, 7.886], [9.674, 0.944, 12.171], [4.137, 0.018, 11.99], [9.792, 2.388, 9.908], [6.267, 6.156, 8.415], [4.546, 9.076, 12.743], [4.55, 5.86, 6.505], [2.632, 10.29, 11.412], [10.116, 6.56, 5.518], [7.469, 5.895, 6.198], [5.995, 3.833, 6.976], [8.076, 2.392, 7.433], [6.294, 0.572, 9.666], [6.577, 0.361, 15.952], [9.087, 5.544, 6.309], [8.816, 1.727, 11.03], [3.85, 4.76, 8.676], [0.614, 6.104, 12.69], [7.804, 2.772, 17.905], [5.364, 7.139, 10.886], [1.528, 6.29, 11.379], [6.465, 2.39, 7.458], [7.777, 0.657, 10.35], [0.464, 6.429, 10.096], [10.171, 10.201, 13.1], [6.51, 2.021, 22.068], [8.354, 1.412, 21.598], [4.64, 0.545, 23.542], [8.132, 1.806, 25.121], [9.896, 0.247, 17.56], [1.048, 6.944, 21.197], [3.394, 0.749, 19.107], [6.378, 2.958, 25.55], [3.483, 5.699, 18.135], [4.537, 5.526, 21.309], [9.878, 4.392, 24.019], [7.983, 0.311, 19.997], [4.639, 5.794, 23.537], [9.885, 0.516, 25.495], [1.128, 0.55, 23.538], [4.634, 7.054, 25.118], [10.253, 3.183, 18.88], [9.687, 9.862, 21.907], [9.887, 8.207, 25.548], [8.135, 8.522, 23.735], [4.636, 8.521, 23.73], [6.295, 9.227, 21.878], [5.308, 7.799, 15.852], [4.632, 1.806, 25.121], [4.794, 3.708, 20.143], [4.647, 2.229, 21.625], [2.311, 3.44, 13.777], [1.566, 6.288, 17.557], [2.797, 9.686, 21.957], [1.129, 1.807, 25.12], [3.859, 9.169, 19.153], [1.129, 3.274, 23.728], [1.131, 7.057, 25.115], [3.111, 7.094, 21.432], [7.481, 8.026, 18.44], [0.803, 1.93, 17.622], [6.388, 0.516, 25.493], [4.632, 3.268, 23.726], [2.881, 5.765, 25.48], [9.884, 9.644, 24.022], [8.127, 5.8, 23.538], [2.88, 4.387, 24.016], [8.129, 3.273, 23.73], [1.123, 5.798, 23.535], [2.983, 4.323, 21.929], [1.179, 5.723, 19.714], [5.445, 7.088, 20.309], [8.721, 6.62, 17.501], [8.206, 3.253, 20.521], [2.882, 8.204, 25.546], [2.628, 1.72, 21.086], [4.432, 8.868, 21.07], [6.394, 4.923, 21.938], [6.382, 5.765, 25.494], [10.297, 7.72, 17.927], [6.382, 8.206, 25.552], [0.914, 9.399, 18.149], [6.387, 9.64, 24.024], [8.14, 0.549, 23.54], [1.039, 0.142, 21.399], [8.329, 5.254, 21.333], [6.38, 4.391, 24.021], [4.795, 0.559, 20.545], [9.879, 2.958, 25.548], [2.882, 0.515, 25.488], [8.133, 7.054, 25.122], [2.881, 2.956, 25.546], [2.08, 0.394, 17.131], [10.052, 4.548, 21.924], [1.134, 8.524, 23.724], [9.878, 5.766, 25.49], [2.885, 9.64, 24.021], [2.219, 6.084, 15.596], [8.433, 5.208, 19.075], [4.566, 3.781, 17.859], [8.011, 7.063, 15.675], [7.719, 0.654, 17.904], [10.34, 5.439, 16.747], [5.999, 5.348, 17.027], [10.358, 1.843, 21.444], [1.232, 3.458, 20.737], [4.466, 2.381, 15.799], [3.338, 8.091, 15.093], [7.13, 8.953, 14.925], [8.958, 7.291, 12.243], [8.004, 8.696, 20.672], [4.085, 3.457, 12.653], [6.732, 7.663, 13.147], [7.996, 2.885, 11.816], [0.858, 2.752, 15.886], [0.85, 4.724, 14.676], [1.29, 0.494, 19.412], [4.037, 10.293, 15.466], [2.312, 7.722, 11.332], [9.304, 6.997, 21.14], [6.258, 5.841, 14.907], [2.572, 2.673, 18.467], [5.041, 1.062, 17.86], [2.419, 1.44, 14.807], [5.153, 7.252, 18.067], [0.869, 0.077, 14.081], [2.233, 8.164, 17.147]]}, "structure_after_r2SCAN": {"cell_angstrom": [10.5, 10.5, 31.0], "elements": "O O Si O O O O Si Si O O Si O O O Si O O Si Si Si O O Si O O O Si O O Si Si O O O O O Si Si O O O Si Si O O Si O O Si O O O O O O O O O Si O Si Si O O O O Si Si O O Si O Hf O Hf O Hf Hf O O Hf Hf O O O O Hf O O O O O O O Hf O Hf O Hf O Hf O O Hf O O Hf O O O Hf O Hf O O O O O Hf O O O Hf O O O O Hf Hf O Hf Hf Hf O O O Hf O O O O O Hf O O Dy O Dy O O O Dy O Dy Dy Dy Dy Dy O O O Dy O O O O Dy O O Dy Dy O O", "tags": "011101000101001110010010000011001100010010101110111010100001101011110111112211121121222211222112111112122111222222221111121112121221121222211222111111111111111111111111111111", "positions_angstrom": [[2.293, 9.936, 7.424], [3.992, 1.276, 12.884], [5.181, 7.626, 12.256], [2.692, 5.249, 11.093], [10.026, 10.475, 7.629], [8.838, 9.427, 13.541], [7.614, 9.796, 6.321], [3.198, 8.731, 6.83], [0.568, 2.601, 8.897], [0.177, 9.05, 11.926], [9.346, 1.275, 5.532], [4.942, 1.168, 15.77], [1.461, 1.271, 8.905], [9.196, 4.045, 5.664], [4.409, 6.618, 13.264], [6.619, 6.398, 9.992], [8.352, 5.381, 12.895], [6.15, 9.936, 8.476], [1.002, 10.329, 8.324], [7.357, 4.346, 12.141], [3.392, 6.002, 7.706], [3.493, 7.612, 7.983], [6.161, 4.176, 13.235], [0.441, 7.893, 6.03], [5.853, 1.203, 6.514], [0.282, 7.858, 7.671], [1.754, 5.787, 7.773], [6.083, 5.442, 6.972], [7.962, 7.203, 10.336], [5.209, 0.209, 10.759], [0.398, 6.431, 8.482], [9.341, 2.633, 6.453], [6.709, 4.946, 10.762], [3.839, 2.996, 10.652], [2.081, 8.043, 5.758], [0.166, 2.857, 7.355], [4.703, 9.292, 6.348], [3.01, 4.106, 9.92], [6.062, 10.117, 6.86], [10.09, 9.16, 5.448], [0.877, 8.982, 19.728], [6.029, 2.026, 8.975], [8.621, 3.91, 18.488], [9.2, 10.286, 6.224], [0.925, 9.322, 9.569], [1.49, 3.765, 9.468], [1.536, 9.151, 11.016], [9.614, 5.577, 7.886], [9.751, 1.01, 12.114], [4.074, 0.058, 11.876], [9.767, 2.408, 9.861], [6.267, 6.156, 8.415], [4.462, 9.103, 12.62], [4.55, 5.86, 6.505], [2.562, 10.333, 11.328], [10.116, 6.56, 5.518], [7.469, 5.895, 6.198], [5.995, 3.833, 6.976], [8.076, 2.392, 7.433], [6.306, 0.575, 9.65], [6.505, 0.644, 15.542], [9.087, 5.544, 6.309], [8.824, 1.752, 10.999], [3.85, 4.76, 8.676], [0.578, 6.198, 12.628], [7.879, 3.079, 17.345], [5.336, 7.204, 10.706], [1.52, 6.328, 11.338], [6.465, 2.39, 7.458], [7.775, 0.662, 10.366], [0.45, 6.454, 10.08], [10.148, 10.207, 13.006], [6.449, 2.401, 21.593], [8.27, 1.758, 21.068], [4.555, 0.92, 23.012], [8.047, 2.182, 24.59], [9.862, 0.487, 17.149], [0.958, 7.278, 20.765], [3.321, 1.128, 18.659], [6.293, 3.333, 25.019], [3.471, 6.029, 18.028], [4.439, 5.879, 20.713], [9.793, 4.767, 23.488], [7.871, 0.651, 19.49], [4.554, 6.169, 23.006], [9.8, 0.891, 24.965], [1.043, 0.925, 23.007], [4.549, 7.429, 24.588], [10.211, 3.563, 18.455], [9.586, 10.203, 21.375], [9.802, 8.582, 25.017], [8.05, 8.898, 23.204], [4.552, 8.896, 23.199], [6.232, 9.631, 21.387], [5.252, 7.979, 15.471], [4.548, 2.182, 24.59], [4.723, 3.974, 19.645], [4.591, 2.552, 21.166], [2.217, 3.527, 13.557], [1.554, 6.547, 17.23], [2.71, 10.046, 21.447], [1.044, 2.182, 24.589], [3.702, 9.547, 18.692], [1.044, 3.649, 23.198], [1.046, 7.432, 24.584], [3.036, 7.449, 20.908], [7.455, 8.415, 17.891], [0.644, 2.198, 17.244], [6.303, 0.891, 24.962], [4.547, 3.643, 23.196], [2.796, 6.14, 24.95], [9.8, 10.019, 23.491], [8.042, 6.175, 23.007], [2.795, 4.762, 23.485], [8.044, 3.648, 23.2], [1.038, 6.173, 23.004], [2.912, 4.694, 21.409], [1.07, 6.042, 19.302], [5.449, 7.514, 19.859], [8.742, 6.957, 17.086], [8.104, 3.584, 19.996], [2.797, 8.58, 25.016], [2.56, 2.062, 20.582], [4.359, 9.245, 20.59], [6.283, 5.278, 21.395], [6.298, 6.14, 24.964], [10.331, 8.035, 17.439], [6.297, 8.581, 25.021], [0.959, 9.678, 17.707], [6.302, 10.015, 23.493], [8.055, 0.924, 23.009], [0.944, 0.481, 20.901], [8.23, 5.601, 20.821], [6.296, 4.766, 23.49], [4.731, 0.888, 20.079], [9.794, 3.333, 25.017], [2.797, 0.89, 24.958], [8.049, 7.429, 24.592], [2.796, 3.331, 25.016], [2.039, 0.721, 16.72], [9.953, 4.901, 21.408], [1.049, 8.899, 23.194], [9.793, 6.141, 24.96], [2.8, 10.015, 23.491], [2.307, 6.138, 15.38], [8.35, 5.542, 18.581], [4.429, 4.073, 17.444], [7.997, 7.244, 15.278], [7.729, 0.967, 17.397], [10.328, 5.697, 16.419], [5.857, 5.6, 16.704], [10.269, 2.189, 20.941], [1.161, 3.799, 20.27], [4.394, 2.619, 15.23], [3.273, 8.234, 14.726], [6.976, 9.136, 14.674], [8.923, 7.368, 12.21], [7.893, 9.036, 20.154], [4.124, 3.478, 12.708], [6.683, 7.77, 12.923], [8.014, 2.911, 11.777], [0.577, 2.829, 15.445], [0.794, 4.842, 14.455], [1.208, 0.829, 18.943], [3.998, 10.47, 15.21], [2.305, 7.763, 11.322], [9.205, 7.342, 20.613], [6.26, 5.979, 14.618], [2.429, 3.036, 17.985], [4.947, 1.513, 17.41], [2.274, 1.52, 14.54], [5.07, 7.533, 17.65], [0.882, -0.074, 13.988], [2.271, 8.382, 16.726]]}, "notes_on_the_results": {"known_limit": "Where our DFT code holds a lanthanide's 4f shell in the core, it uses pslibrary's PAW files with an added f projector. That projector was set by agreement with VASP, so a repeat in VASP isn't wholly independent. "}, "run_times": ["melt and quench of 2 cells with the learned potential PET-MAD, 64 runs (174 atoms): 2,479 to 5,408 s each on 4 vCPUs (AMD EPYC, Intel Xeon).", "r²SCAN relaxation in our DFT code, 127 runs (174 atoms): 151 to 1,354 s each on 16 vCPUs (AMD EPYC, Intel Xeon).", "HSE06 single point in our DFT code, 4 runs (174 atoms): 646 to 1,273 s each on 16 vCPUs (AMD EPYC, Intel Xeon)."]}